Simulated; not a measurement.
{"formula": "Mn3C", "space_group": "Pnma", "property": "magnetic ground state among collinear orders", "method": {"name": "r²SCAN", "program": "dft", "known_error": "On metals of V to Ni other than oxides and halides in our tests, it told rightly whether a magnet has a net moment or is an antiferromagnet in 82 of 96, made strong magnets' net moments 14% too large on average, and gave moments to 13 of 22 that have no magnetic order."}, "notes": ["The moments are spins alone, and a site's is that within a sphere whose radius is about 0.4 of its atom's shortest bond.", "A label such as Mn1 counts that element's sites, in the structure's order.", "Moments that are too large can reverse the polarisation's sign, as they do in iron.", "A real form can lie above another if it is made at high pressure or temperature. DFT can also misrank two forms, as r²SCAN puts rutile above anatase, and hcp Co above bcc.", "In our tests r²SCAN made most magnetic metals' net moments too large, a few by over half. A weak moment can be several times too large, and even a large one may not be real."], "caution": "Some of these results are doubtful; see the notes after them.", "structure": {"cell": {"a": 5.211, "b": 7.033, "c": 4.684}, "sites": [["Mn", "4c", 0.0439, 0.25, 0.1677], ["Mn", "8d", 0.1744, 0.0701, 0.6677], ["C", "4c", 0.3748, 0.25, 0.9337]], "relaxed_in": "r²SCAN", "starting_structure": "a calculated one from the Materials Project"}, "values": {"magnetic_order": "ferrimagnetic", "kind_of_order_is_decided_in_this_method": false, "net_moment_μB_per_formula_unit": 2.68, "magnetisation_T": 0.73, "site_moments_μB": {"Mn1": -2.86, "Mn2": 2.72, "C": -0.1}, "spin_polarisation_at_fermi_level_percent": -18, "list_of_orders": [{"order": "the ground state's order (spins opposed in none of the Mn2–Mn2 pairs at 2.53 Å, none at 2.60 Å and all of the Mn1–Mn2 pairs at 2.64 Å)", "energy_meV_per_magnetic_atom": 0}, {"order": "spins opposed in none of the Mn2–Mn2 pairs at 2.53 Å, none at 2.60 Å and half of the Mn1–Mn2 pairs at 2.64 Å", "energy_meV_per_magnetic_atom": 20}, {"order": "spins opposed in all of the Mn2–Mn2 pairs at 2.53 Å, none at 2.60 Å and half of the Mn1–Mn2 pairs at 2.64 Å", "energy_meV_per_magnetic_atom": 24}]}, "ground_state": {"method": "r²SCAN", "program": "dft", "energy_above_hull_meV_per_atom": 98}, "notes_on_the_results": {"notes": ["By their coarse meshes of k-points, the list's energies can be several meV off.", "The polarisation is averaged over about 0.1 eV, and is negative since it favours the minority spin.", "Another structure of this formula, one built by analogy with a form of Fe₃C, in space group P6_322, lies 29 meV per atom below the crystal.", "The magnetic order is undecided, since the lowest states are too close to rank with confidence. One of them has a net moment of 2.4 μB per formula unit, and the values are for another. Spins are parallel out to 2.60 Å, and opposed in all of the Mn1–Mn2 pairs at 2.64 Å and in none of the Mn2–Mn2 pairs at 2.66 Å.", "This is the lowest state found from 51 collinear starts. The list's distances and energies, per Mn, are from rougher runs with fewer k-points, on the structure relaxed from parallel spins. Some spins of a parallel start turned over by themselves, so there is no relaxed parallel state to compare with. The list leaves out further states, from +28 up."]}}